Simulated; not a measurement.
{"formula": "Ba2ZnAsP", "space_group": "Pmmn", "property": "relaxed structure and formation energy", "method": {"name": "r²SCAN+rVV10", "program": "dft", "known_error": "On compounds with a large volume per atom in our tests, it missed measured formation enthalpies by 0.06 eV per atom and volumes by 1.7% on average. Its competing phases and elements may have used any of our builds. Put on one zero, their energies agreed within 0.13 meV per atom in nine of ten, but about one magnetic run in fifty ended in another state."}, "notes": ["A learned potential took the relaxation's first steps, and DFT finished it. No distortion of lower symmetry was looked for, except any that an order of spins or orbitals brings, so the crystal may be unstable against one.", "The hull is built from a list of measured and predicted phases of these elements, in the same method. Most of those were relaxed by a learned potential and then loosely by DFT, which in a few left the potential's cell as it was.", "The formation energy is relative to bcc Ba, hcp Zn, grey As and black P (measured enthalpies usually start from red P or else from white P, which lies higher).", "Our list of phases has no other structure of this formula, so none was compared."], "caution": "Some of these results are doubtful; see the notes after them.", "structure": {"origin_choice": 2, "cell": {"a": 4.303, "b": 8.47, "c": 8.092}, "sites": [["Ba", "4e", 0.25, 0.0188, 0.2283], ["Zn", "2a", 0.25, 0.25, 0.5916], ["As", "2a", 0.25, 0.25, 0.8921], ["P", "2b", 0.25, 0.75, 0.5544]], "relaxed_in": "r²SCAN+rVV10", "before_relaxation": {"source": "a calculated one from the Alexandria database", "space_group": "Pmmn", "origin_choice": 2, "cell": {"a": 4.363, "b": 8.597, "c": 8.179}, "sites": [["Ba", "4e", 0.25, 0.0162, 0.2298], ["Zn", "2a", 0.25, 0.25, 0.5905], ["As", "2a", 0.25, 0.25, 0.893], ["P", "2b", 0.25, 0.75, 0.5567]]}}, "values": {"formation_energy_eV_per_atom": -1.111, "energy_above_hull_meV_per_atom": 33, "cohesive_energy_eV_per_atom": 3.66, "band_gap_eV": 0.29, "gap_is_direct": false, "least_direct_gap_eV": 0.37, "density_g_per_cm3": 5.02, "volume_Å3_per_atom": 29.49, "magnetic_order": "none", "dimensions_of_bonding": 3, "is_polar": false, "nearest_neighbours_Å": {"Zn–As": 2.43, "Zn–P": 2.45, "Ba–As": 3.28}, "neighbours": {"Ba": "3 As (2 at 3.28 and 1 at 3.35 Å), 3 P (2 at 3.40 and 1 at 3.49 Å) and 3 Zn (2 at 3.45 and 1 at 3.53 Å) [BaAs₃P₃ octahedron, angles 77 to 99°]", "Zn": "1 As at 2.43 Å and 2 P at 2.45 Å [ZnAsP₂ trigonal plane]", "As": "1 Zn at 2.43 Å and 6 Ba (4 at 3.28 and 2 at 3.35 Å)", "P": "2 Zn at 2.45 Å (122° apart) and 6 Ba (4 at 3.40 and 2 at 3.49 Å)"}, "shortest_distances_of_other_pairs_Å": {"Ba–Ba": 3.92}, "lowest_mixture_of_other_formulas": [{"formula": "Ba2ZnAs2", "space_group": "Ibam", "share_of_atoms": 0.5, "formation_energy_eV_per_atom": -1.173, "structure_is_from": "the Materials Project"}, {"formula": "Ba2ZnP2", "space_group": "Ibam", "share_of_atoms": 0.5, "formation_energy_eV_per_atom": -1.114, "structure_is_by_analogy": true}], "energy_above_that_mixture_meV_per_atom": 33}, "notes_on_the_results": {"notes": ["With a gap as narrow as this crystal's, r²SCAN+rVV10 can put the wrong valley lowest, as it does in Ge.", "Through its 3 As and 3 P, Ba shares faces with 2 Ba, edges with 6 Ba and 3 Zn, and corners with 12 Ba (Ba–P/As–Ba 118 to 145°) and 3 Zn. Through its 1 As and 2 P, Zn shares edges with 6 Ba, and corners with 6 Ba and 2 Zn (Zn–P–Zn 122°).", "No moments survive from a start with parallel spins.", "The band gap is indirect, from the zone-boundary point k = (0, 0, 0.5) to Γ. The least direct gap lies at Γ. Here k is in the reciprocal axes of the conventional cell.", "In r²SCAN+rVV10, a gap as narrow as this crystal's is often half the real one, or less."]}, "run_times": {"relaxation_and_ground_state": ["The learned potential PET-MAD, first guess at the structure, which DFT may not use (10 atoms): 15 s on 4 vCPUs (AMD EPYC).", "r²SCAN+rVV10 single point, 5 runs (10 atoms): from 9 s (54 k-points, light settings) to 16 s (192 k-points) on 4 vCPUs (AMD EPYC), summing to 67 s.", "r²SCAN+rVV10 relaxation (10 atoms, 72 k-points, 5 steps): 9 s on 16 vCPUs (AMD EPYC).", "r²SCAN+rVV10 single point with band energies (10 atoms, 72 k-points, bands at 111 k-points): 11 s on 16 vCPUs (AMD EPYC).", "r²SCAN+rVV10 single point with band energies (10 atoms, 72 k-points, bands at 26 k-points): 17 s on 4 vCPUs (AMD EPYC).", "Together these used 12 vCPU-minutes."]}}